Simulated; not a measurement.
{"title": "Na dissolved in TiAl₃", "series": ["Guests in TiAl₃, on the Al site", "Guests in TiAl₃, on the Ti site", "Na in intermetallic compounds, on a host atom's site"], "method": "Plane-wave PAW DFT in our DFT code, in a neutral periodic cell of the ideal crystal, of fixed size, at 0 K, with no zero-point energy or spin–orbit coupling. The learned potential PET-MAD-S 1.6 proposed starting structures, and gives none of the values. r²SCAN relaxed them with quicker settings: a 2×2×2 k-mesh, a smearing of 0.2 eV, coarser grids, larger cores for a host's late metals, and plane waves that fade out around 390 eV. r²SCAN's energies are single points at those structures, on a 6×6×5 mesh (interpolated from a coarser one) with that cutoff at 390 eV and a search for lower electronic and magnetic states, and are extrapolated from a smearing of 0.1 eV to none. PBEsol, RPBE and optB86b-vdW gave single points on the coarse mesh, with spin only where r²SCAN has moments and with those structures stretched to each one's own lattice, and take r²SCAN's correction for the mesh.", "definitions": "A solution energy is that of putting one guest atom in the crystal, and is positive where that costs energy. The guest comes from body-centred cubic Na. A removed host atom goes to a reservoir at either of two limits. Each is where the host meets that pure element (hexagonal close-packed Ti; face-centred cubic Al) or, if that comes first, where the other element's vacancies cost nothing. Each method has its own limits, which are named as in r²SCAN. These are outer bounds, which ignore antisites, the host's other compounds and any that the guest would form. A relaxation volume is by how much the defect would swell the crystal at a fixed shape (which the bulk modulus also assumes), from the cell's pressure. The strain energy is roughly what that swelling would take off the solution energy, and hasn't been taken off. A route's highest saddle includes the making of any vacancy, and so is its activation energy in equilibrium, along its easiest direction. Routes and sites that aren't listed aren't compared, and may be lower.", "known_errors": "These solution energies haven't been checked against measurements. In compounds, activation energies were on average 51% off the measured ones, and 9 of 10 were too high. That misses our mark for the values. In tests, a final mesh 1.6 times as dense moved 9 solution energies by 0.03 eV on average (0.9% of their size, and 0.06 eV at most). Cells of twice the size moved 15 solution energies by 0.05 eV on average (1.4% of their size, and 0.19 eV at most). VASP in our DFT code's place moved 9 solution energies by 0.01 eV on average (0.3% of their size, and 0.03 eV at most).", "doubts": ["Some of these results are doubtful; see the notes after them."], "host": {"name": "TiAl₃", "structure": "TiAl₃ type", "space_group": "I4/mmm (139)", "r²SCAN lattice constants, Å": [3.825, 3.825, 8.56], "r²SCAN bulk modulus, GPa": 115, "supercell": "108 sites, at least 11.48 Å from their images", "formation energy, eV per atom": {"r²SCAN": -0.43, "PBEsol": -0.4, "RPBE": -0.39, "optB86b-vdW": -0.4}, "r²SCAN mean Bader charges, e": {"Ti": 0.9, "Al": -0.3}, "r²SCAN chemical potentials, in eV from the pure elements'": {"Ti-rich": {"Ti": 0.0, "Al": -0.58}, "Al-rich": {"Ti": -1.74, "Al": 0.0}}}, "sites": {"on the Ti site": {"solution energy, eV": {"against pure Ti": {"r²SCAN": 3.02, "PBEsol": 2.89, "RPBE": 2.85, "optB86b-vdW": 2.75}, "Ti-rich": {"r²SCAN": 3.02, "PBEsol": 2.89, "RPBE": 2.85, "optB86b-vdW": 2.75}, "Al-rich": {"r²SCAN": 1.28, "PBEsol": 1.28, "RPBE": 1.29, "optB86b-vdW": 1.14}}, "agreement": "r²SCAN, PBEsol, RPBE and optB86b-vdW put its value against pure Ti from 2.75 to 3.02 eV, a spread of 9% of r²SCAN's value.", "in r²SCAN": {"guest's nearest atoms' distances, Å": {"Al": [2.75, 2.76, 2.76, 2.76, 2.95, 2.95, 2.95, 2.95, 2.95, 2.95, 2.95, 2.95]}, "guest's Bader charge, e": 0.74, "guest's Bader volume, Å³": 7.2, "guest's moment, μB": 0.0, "relaxation volume, Å³": 9.0, "those distances in the perfect crystal, Å": {"Al": [2.71, 2.71, 2.71, 2.71, 2.87, 2.87, 2.87, 2.87, 2.87, 2.87, 2.87, 2.87]}, "guest's distance from the site, Å": 0.0, "largest move of a host atom, Å": 0.09, "strain energy of the fixed cell, eV": 0.02, "atoms around the guest (x y z from it, Å)": "Al 1.95 1.95 0.00; Al -1.95 -1.95 0.00; Al 1.95 -1.95 0.00; Al -1.95 1.95 0.00; Al 0.00 1.99 -2.17; Al 0.00 -1.99 2.17; Al -2.00 0.00 -2.17; Al 1.99 0.00 2.17; Al 0.00 -1.99 -2.17; Al 2.00 0.00 -2.17; Al 0.00 1.99 2.17; Al -2.00 0.00 2.17"}}, "on the Al site": {"solution energy, eV": {"against pure Al": {"r²SCAN": 2.67, "PBEsol": 2.63, "RPBE": 2.56, "optB86b-vdW": 2.5}, "Ti-rich": {"r²SCAN": 2.09, "PBEsol": 2.09, "RPBE": 2.04, "optB86b-vdW": 1.96}, "Al-rich": {"r²SCAN": 2.67, "PBEsol": 2.63, "RPBE": 2.56, "optB86b-vdW": 2.5}}, "agreement": "r²SCAN, PBEsol, RPBE and optB86b-vdW put its value against pure Al from 2.50 to 2.67 eV, a spread of 6% of r²SCAN's value.", "in r²SCAN": {"guest's nearest atoms' distances, Å": {"Ti": [2.82, 2.82, 2.82, 2.82], "Al": [2.9, 2.9, 2.9, 2.9, 2.9, 2.9, 2.9, 2.9]}, "guest's Bader charge, e": 0.71, "guest's Bader volume, Å³": 7.3, "guest's moment, μB": 0.0, "relaxation volume, Å³": 8.1, "those distances in the perfect crystal, Å": {"Ti": [2.71, 2.71, 2.71, 2.71], "Al": [2.87, 2.87, 2.87, 2.87, 2.87, 2.87, 2.87, 2.87]}, "guest's distance from the site, Å": 0.0, "largest move of a host atom, Å": 0.12, "strain energy of the fixed cell, eV": 0.01, "atoms around the guest (x y z from it, Å)": "Ti 1.99 2.00 0.00; Ti 1.99 -1.99 0.00; Ti -2.00 -1.99 0.00; Ti -2.00 1.99 0.00; Al 1.94 0.00 -2.15; Al 1.94 0.00 2.15; Al 0.00 -1.94 -2.15; Al 0.00 1.94 -2.15; Al 0.00 -1.94 2.15; Al -1.94 0.00 -2.15; Al 0.00 1.94 2.15; Al -1.94 0.00 2.15", "each Wyckoff site's energy over the lowest, with the quicker settings, eV": [["2b", 0.0], ["4d", 0.47]]}}}, "compared": {"Ti-rich": {"lowest of these sites": {"r²SCAN": "Al site", "PBEsol": "Al site", "RPBE": "Al site", "optB86b-vdW": "Al site"}, "each route's highest saddle over the guest on its lowest site, eV": {"by Al vacancies": {"r²SCAN": 3.08, "PBEsol": 2.91, "RPBE": 2.71, "optB86b-vdW": 2.75}}}, "Al-rich": {"lowest of these sites": {"r²SCAN": "Ti site", "PBEsol": "Ti site", "RPBE": "Ti site", "optB86b-vdW": "Ti site"}, "each route's highest saddle over the guest on its lowest site, eV": {"by Al vacancies": {"r²SCAN": 5.04, "PBEsol": 4.8, "RPBE": 4.49, "optB86b-vdW": 4.65}}}}, "notes_on_the_results": {"doubts": ["The route by Al vacancies has doubts, which its own record lists."]}, "run_times": ["r²SCAN relaxation of the perfect supercell, in our DFT code (108 atoms): 36 s on 16 vCPUs (AMD EPYC).", "r²SCAN single points at the full cutoff, on the fine mesh with a search for lower electronic states, and on the coarse mesh, in our DFT code, 3 runs (108 atoms): 393 to 1,335 s each on 16 vCPUs (AMD EPYC).", "single points in PBEsol, RPBE, optB86b-vdW, in our DFT code, 3 runs (108 atoms): 72 to 111 s each on 8 vCPUs (AMD EPYC).", "relaxations of a reference crystal or molecule in each functional, in our DFT code, 8 runs (2 to 4 atoms): 5 to 43 s each on 8 vCPUs (AMD EPYC).", "a search for single sites' forms with the learned potential PET-MAD-S 1.6, which only proposes structures, 2 runs (108 atoms): 115 to 139 s each on 4 vCPUs (AMD EPYC).", "r²SCAN relaxations of one site, in our DFT code, 2 runs (108 atoms): 46 to 80 s each on 8 vCPUs (AMD EPYC)."]}